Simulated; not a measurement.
{"formula": "(NO2)IrF6", "space_group": "Cmmm", "property": "refractive index and optical absorption", "method": {"name": "r²SCAN+rVV10 by independent particles, moved to HSE06's gap, without excitons, local fields, phonons or spin–orbit coupling", "program": "dft", "known_error": "We have no test on magnets, and in our tests on 54 other crystals with direct gaps over 1.2 eV, it missed the refractive index measured below the gap by 3% on average."}, "notes": ["Spin–orbit coupling, which is left out, may change the gap and this spectrum.", "The onsets share the error of HSE06's gap. In our one test on a magnet of a 4d or 5d metal HSE06's gap was about 2 eV wider than the measured one, and in 44 magnetic insulators of 3d metals it missed by 0.7 eV on average.", "The remaining notes are on the crystal's structure and ground state.", "Without a U, the gap in r²SCAN+rVV10 of a compound with moments on an open d shell can be several times too narrow.", "The magnetic orders were compared without spin–orbit coupling, which is strong on Ir, and can change which is lowest.", "r²SCAN+rVV10 can choose the wrong magnetic order, or give one to a crystal that really has none."], "caution": "Some of these results are doubtful; see the notes after them.", "structure": {"cell": {"a": 6.727, "b": 6.567, "c": 5.638}, "sites": [["Ir", "2a", 0, 0, 0], ["N", "2c", 0.5, 0, 0.5], ["O", "4j", 0, 0.3302, 0.5], ["F", "4i", 0, 0.2816, 0], ["F", "8o", 0.1938, 0, 0.247]], "relaxed_in": "r²SCAN+rVV10", "starting_structure": "a calculated one, made by putting other elements into a structure from the Materials Project or the Crystallography Open Database and relaxing it with the learned potential PET-OMat"}, "values": {"refractive_index_at_long_wavelengths": 1.74, "electronic_permittivity": 3.02, "refractive_index_at_589_nm": 1.88, "refractive_index_at_589_nm_by_polarisation": {"along a": 1.76, "along b": 2.07, "along c": 1.79}, "birefringence_at_long_wavelengths": 0.292, "birefringence_at_589_nm": 0.305, "abbe_number": null, "onset_of_direct_absorption_at_1_per_μm_eV": 2.09, "onset_above_band_gap_eV": 0.01, "onset_of_direct_absorption_at_10_per_μm_eV": 3.24, "direct_absorption_at_589_nm_per_μm": 1.6, "efficiency_of_an_ideal_solar_cell_0.5_μm_thick_by_direct_absorption_percent": 6.1}, "ground_state": {"method": "r²SCAN+rVV10", "program": "dft", "energy_above_hull_meV_per_atom": 0, "magnetic_order": "antiferromagnetic"}, "notes_on_the_results": {"notes": ["Every transition is moved up by 1.57 eV, which makes the least direct gap 2.08 eV, as in HSE06. That is also its band gap.", "The transition across r²SCAN+rVV10's least direct gap is forbidden or nearly so: its Kane energy 2|p|²/m is under 0.01 eV. No transition at that point up to 3.0 eV higher has a mean Kane energy of 1 eV.", "The polarisations' onsets lie close together: their spread, from where one reaches 1 per μm to where all do, is 0.02 eV.", "Up to 9 eV, the mean ε₂, smoothed by 0.1 eV, has 6 peaks, of which the lowest in energy and the most prominent are 0.38 at 2.6 eV, 0.65 at 3.3 eV, 4.7 at 5.4 eV and 1.1 at 6.8 eV.", "Light of 589 nm lies above the direct gap, so the index there is the real part of a complex one, which we haven't tested and which can change fast with the wavelength. The mean index rises by 0.1301 from 656 to 486 nm, for an Abbe number of 6.7, which doesn't count, since the crystal absorbs at or near those wavelengths.", "Sunlight (AM1.5G) offers 12.8 mA/cm² above the band gap of 2.08 eV, of which a film 500 nm thick on a mirror, with no reflection at its front, absorbs 3.8. With only the radiative loss of a perfect absorber with that gap, a film's efficiency would be 6.1%. That is as uncertain as the absorption near the edge.", "The shift exceeds the gap that it corrects, so the strength of the absorption near the edge is uncertain. Where that absorption is strong, the index is uncertain too, even at long wavelengths. In a magnet one shift for all transitions is crude, and those within an ion's own shell, which colour many such crystals, are missing. If p, d or f levels of Ir form a band edge, spin–orbit coupling mixes them, which can brighten a weak or forbidden transition, though not one that parity forbids.", "The remaining notes are on the crystal's structure and ground state.", "By the formula's charges, its Ir has four 5d electrons, and in an octahedron spin–orbit coupling usually leaves such an ion with no moment (J = 0). So the real crystal may well have no moments on Ir, and no order of them. In our tests K₂OsBr₆ and Ba₂YIrO₆ kept their moments even with the coupling, though both are really non-magnetic (Warzanowski et al., doi:10.1103/PhysRevB.108.125120, 2023; and Hammerath et al., arXiv:1707.06027, 2017)."]}, "run_times": {"this_property": ["HSE06 single point with band energies (20 atoms, 32 k-points, bands at 4 k-points, spin-polarised): 20 s on 16 vCPUs (AMD EPYC).", "r²SCAN+rVV10 single point with independent-particle optics (20 atoms, 144 k-points, 36-point k-mesh for the optics, 142 bands, k·p interpolation between the k-points, spin-polarised): 39 s on 16 vCPUs (Intel Xeon).", "r²SCAN+rVV10 single point with independent-particle optics (20 atoms, 144 k-points, 1 k-point for the optics, 36 empty bands, spin-polarised): 23 s on 16 vCPUs (Intel Xeon).", "Together these used 22 vCPU-minutes."]}}